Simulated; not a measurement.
{"formula": "CaVP2O7", "space_group": "P-1", "property": "Bader charges", "method": {"name": "r²SCAN+U (U = 1 eV on V), with Bader's analysis of the density", "program": "our DFT code", "known_error": "In our tests on over 100 crystals, our DFT code's and VASP's mean charges of an element differed by 0.01 e in the median, and by about 0.3 e at most, in perchlorates, where our DFT code's match a calculation with all the electrons."}, "notes": ["Sites are numbered by element in the order of the structure's list, and are given only where an element's atoms differ by 0.05 e or more.", "A Bader charge is not an oxidation state: in a salt it's usually smaller, and in an alloy it also counts how the atoms share the space.", "Our own script averages the atoms' charges, and gives any maximum of the density on a bond between two like atoms of a non-metal or metalloid to those atoms.", "The remaining notes are on the crystal's structure and ground state.", "In our tests on oxides, the gap in r²SCAN with a U missed measured ones by 0.5 eV on average, and was about as often too wide as too narrow.", "r²SCAN+U can choose the wrong magnetic order, or give one to a crystal that really has none."], "values": {"mean_charges_e": {"Ca": 1.68, "V": 1.59, "P": 3.88, "O": -1.58}, "charges_of_unlike_sites_e": {"O1": -1.57, "O2": -1.57, "O3": -1.63, "O4": -1.56, "O5": -1.57, "O6": -1.56, "O7": -1.57}, "mean_basin_volumes_Å3": {"Ca": 12.2, "V": 10.6, "P": 2.8, "O": 14.3}}, "structure": {"cell": {"a": 6.493, "b": 6.59, "c": 6.606, "alpha": 66.01, "beta": 87.29, "gamma": 82.97}, "sites": [["Ca", "2i", 0.1284, 0.2363, 0.3105], ["V", "2i", 0.3508, 0.3988, 0.7225], ["P", "2i", 0.1428, 0.7353, 0.2415], ["P", "2i", 0.3725, 0.8631, 0.8215], ["O", "2i", 0.0248, 0.3839, 0.8052], ["O", "2i", 0.0648, 0.8817, 0.3596], ["O", "2i", 0.2317, 0.8999, 0.0155], ["O", "2i", 0.2636, 0.708, 0.757], ["O", "2i", 0.322, 0.5543, 0.3612], ["O", "2i", 0.3733, 0.1003, 0.6468], ["O", "2i", 0.414, 0.2423, 0.0762]], "relaxed_in": "r²SCAN+U (U = 1 eV on V)", "starting_structure": "a calculated one from the Materials Project"}, "ground_state": {"method": "r²SCAN+U", "program": "our DFT code", "energy_above_hull_meV_per_atom": 0, "magnetic_order": "antiferromagnetic"}, "run_times": {"this_property": ["Our DFT code, r²SCAN+U single point with Bader charges (44 atoms, 90 k-points, spin-polarised): 1.7 min on 16 vCPUs (AMD EPYC)."]}}